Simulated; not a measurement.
{"formula": "K2SnBr6", "space_group": "P4/mnc", "property": "surface energy and band edges", "of": {"face": "(1 0 1)", "termination": "Br, with KBr at 0.34 Å beneath it as cut"}, "method": {"name": "r²SCAN+rVV10 on a slab, with HSE06 for the band edges that are marked so", "program": "dft", "known_error": "In our tests on ten faces, ionisation energies were on average 0.4 eV off in HSE06 and 0.8 in r²SCAN, and up to 1.1 and 1.7 too low (MgO), and seven faces' affinities 0.3 and 0.4 eV off on average, and up to 0.9 and 1.2; the surface energy is untested."}, "notes": ["The cut breaks 12.7 K–Br (3.41 to 4.12 Å) bonds per nm², for the two new faces together.", "The slab is bare and stoichiometric. A learned potential (PET-OMat) chose its cut and starting positions, from which r²SCAN+rVV10 relaxed it, with its middle held. A reconstruction may have been missed.", "The values leave out spin–orbit coupling.", "The remaining notes are on the crystal's structure and ground state.", "The gap of a halide in r²SCAN+rVV10 is typically 25 to 35% too narrow, by our tests."], "values": {"surface_energy_J_per_m2": 0.15, "ionisation_energy_eV": 6.77, "electron_affinity_eV": 4.82, "ionisation_energy_hse06_eV": 7.25, "electron_affinity_hse06_eV": 4.62, "gap_at_face_eV": 1.96, "tensile_surface_stress_averaged_over_directions_N_per_m": 0.0, "outer_atoms_move_out_from_slab_middle_A": {"Br": -0.07}}, "structure": {"cell": {"a": 7.227, "c": 10.944}, "sites": [["K", "4d", 0, 0.5, 0.25], ["Sn", "2a", 0, 0, 0], ["Br", "4e", 0, 0, 0.2406], ["Br", "8h", 0.1988, 0.3016, 0]], "relaxed_in": "r²SCAN+rVV10", "starting_structure": "a calculated one from the Open Quantum Materials Database", "slab": {"atoms": 54, "thickness_A": 18.1, "surface_cell": {"a": 7.23, "b": 13.12, "gamma": 90.0}}}, "ground_state": {"method": "r²SCAN+rVV10", "program": "dft", "energy_above_hull_meV_per_atom": 0, "magnetic_order": "none"}, "run_times": {"this_property": ["The learned potential PET-OMat, first guess at the structure, which DFT may not use (18 atoms): 8 s on 4 vCPUs (AMD EPYC).", "The learned potential PET-OMat, screening and relaxations of candidate slabs, 3 runs (at most 128 atoms): from 75 s (1 face) to 6.7 min (12 faces) on 16 vCPUs, summing to 9.4 min.", "r²SCAN+rVV10 relaxation in a fixed cell, 6 runs (cell with vacuum): from 36 s (54 atoms, 6 k-points, 6 steps) to 82 s (90 atoms, 3 k-points, 6 steps) on 16 vCPUs (AMD EPYC), summing to 5.2 min.", "r²SCAN+rVV10 single point, 7 runs (cell with vacuum): from 15 s (36 atoms, 6 k-points) to 49 s (90 atoms, 3 k-points) on 16 vCPUs (AMD EPYC), summing to 3.2 min.", "r²SCAN+rVV10 single point, 5 runs: from 11 s (18 atoms, 21 k-points) to 43 s (36 atoms, 4 k-points, cell with vacuum) on 4 vCPUs (AMD EPYC), summing to 1.8 min.", "r²SCAN+rVV10 single point with band energies, 3 runs (cell with vacuum): from 38 s (54 atoms, 6 k-points, bands at 14 k-points) to 2.0 min (90 atoms, 3 k-points, bands at 10 k-points) on 16 vCPUs (AMD EPYC), summing to 3.6 min.", "r²SCAN+rVV10 single point with band energies, 2 runs (18 atoms, bands at 1 k-point): 11 s (18 k-points) and 14 s (32 k-points) on 4 vCPUs (AMD EPYC).", "HSE06 single point with band energies (18 atoms, 32 k-points, bands at 1 k-point): 39 s on 32 vCPUs (AMD EPYC).", "HSE06 single point, 3 runs (cell with vacuum): from 39 s (36 atoms, 2 k-points) to 79 s (36 atoms, 4 k-points) on 16 vCPUs (AMD EPYC), summing to 3.2 min.", "Together these used 7.1 vCPU-hours.", "These runs were for 3 cuts of its faces together."]}}